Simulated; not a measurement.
{"film": "amorphous Ga–Zn oxide (Ga:Zn = 1:2)", "defect": "one added Cl", "method": "Plane-wave PAW DFT in our DFT code, at the one k-point (¼, ¼, ¼) and at the film's own fixed lattice. r²SCAN found the structures, with the middle of a smooth cutoff at 330 eV in the searches and then at 540 eV. HSE06, DD-PBE0 and HISS are single points at those structures, at 510 eV. DD-PBE0 has 1/ε∞ = 0.302 of exact exchange, by the film's calculated ε∞, and HISS is a double range-separated hybrid. An even number of electrons was relaxed without spin, and then tested for a lower magnetic state in r²SCAN, but not in the hybrids. \"HSE06, relaxed\" is no single point, but has each structure converged again in HSE06. At each charge DFT relaxed starting structures about the site. Where a first round of those gave a form of the wanted sort, with an even number of electrons, a learned potential proposed more. The lowest form of that sort was taken, which needn't be the lowest in the cell. Where hops were searched, it then settled, step by step, into any lower minimum that it reaches with its charge kept, either over less than 0.2 eV or, if that minimum is no hop away, by a way no higher than its lowest hop. The film wasn't annealed about it. Only the ion Cl⁻ was searched, between the film's atoms or in the place of an O that it pushes out. The first starts lay within about 3.5 Å of the chosen O, and were followed wherever they relaxed to. A formation energy has the Fermi level at the same method's conduction edge, counts Cl from ½Cl₂ at rest, and has Kumagai and Oba's correction for a charge's images. A site that has no such form, as one that traps nothing, has no value. Two sites that lead to one form count once. Each quantity is over the sites that have it in all the methods shown, if there are at least four, and a method that lacks over a fifth of its sites isn't shown. Any groups are by the metals about the defect's anion, or for a level or a filling about the O that was taken out.", "film's_making": "The film is modelled by 7 cubic, periodic and stoichiometric cells of 156 atoms, with no surface and no hydrogen of their own. A learned potential cooled each from a melt, at 30 K/ps from 1,900 to 700 K, at no pressure. Most compositions were cooled more slowly, but those like this one then tend to crystallise. 1 more of this film's cells was dropped for beginning to crystallise. r²SCAN relaxed the cells to zero pressure, though a cube keeps a shear stress of about 1 GPa, and aged them: it put a vacancy (neutral, and +2) or a proton at each O, or a hydride beside each metal atom, relaxed, undid that and relaxed again, and kept any form that was over 0.04 eV lower with no O–O or metal–metal bond. A wider search can still find lower ones. A sputtered or ALD film isn't made so, and its structure may differ.", "known_errors": {"levels": "At 30 sites of ten such defects in three compositions, r²SCAN's search was repeated with up to twice the starts and other random shakes. Of their 55 forms, 51 kept their energy within 0.05 eV. The other four differed by 0.3 to 0.5 eV (20 to 35% of r²SCAN's mean gap), two each way, so a search can miss a lower form. In cells four times as large, relaxed again in r²SCAN at the lower cutoff and with no new search, 55 formation energies moved by 0.13 eV, and 39 levels by 0.12 (root mean squares; both about 9% of that gap). Those of charged added O, of two holes and of two trapped electrons moved by up to 0.5. At the same structures, 16 r²SCAN levels differed in VASP by 0.04 eV, and 47 formation energies by 0.08 (root mean squares; 3 and 6% of that gap)."}, "lab_check": {"levels": "No energy or level of this defect in an amorphous film was compared with a measurement, so those and their trends with composition are unchecked. In crystals, the enthalpies of making ZnCl₂, GaCl₃ and InCl₃ from their metals' oxides and Cl₂, with O₂ given off, were compared with measured ones, at 298 K and with r²SCAN's harmonic modes. HSE06's were 0.06 eV off for each Cl (a root mean square; 25% of these small enthalpies), within our bar of 0.2 eV, r²SCAN's 28%, DD-PBE0's 24% and HISS's 9%. HSE06's changes between metals were off by 12% of the measured changes, within our bar of 50%. None has dispersion, which would lower these open crystals, so errors may cancel there. HSE06's gap of amorphous InGaZnO₄ is 21% under measured ones, and DD-PBE0's and HISS's are 8 to 9% over."}, "density_g/cm³": 5.14, "sites": "7 in 7 cells, each an O that was chosen at random, apart from its cell's others", "of_which_are_in_a_lower_form_of_their_cell,_to_which_the_defect_led,_and_needn't_be_typical": 1, "of_which_had_their_hops_searched,_and_so_could_settle_lower": 7, "mean_gap_eV": {"r²SCAN": 1.55, "HSE06": 2.77, "DD-PBE0": 3.99, "HISS": 3.68, "HSE06, relaxed": 2.8}, "the formation energy at charge −1, in eV": {"sites": 7, "mean": {"r²SCAN": -1.72, "HSE06": -1.66, "DD-PBE0": -2.24, "HISS": -2.21, "HSE06, relaxed": -1.68}, "standard_deviation": {"r²SCAN": 0.33, "HSE06": 0.36, "DD-PBE0": 0.37, "HISS": 0.41, "HSE06, relaxed": 0.36}, "least": {"r²SCAN": -2.12, "HSE06": -2.1, "DD-PBE0": -2.71, "HISS": -2.74, "HSE06, relaxed": -2.11}, "most": {"r²SCAN": -1.34, "HSE06": -1.26, "DD-PBE0": -1.86, "HISS": -1.8, "HSE06, relaxed": -1.29}}}